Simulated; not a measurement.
{"formula": "Mg5Cu6Al", "space_group": "Immm", "property": "relaxed structure and formation energy", "method": {"name": "r²SCAN", "program": "dft", "known_error": "On alloys and other crystals with few anions or none in our tests, it missed measured formation enthalpies by 0.05 eV per atom and volumes by 1.5% on average. Its competing phases and elements may have used any of our builds. Put on one zero, their energies agreed within 0.13 meV per atom in nine of ten, but about one magnetic run in fifty ended in another state."}, "notes": ["A learned potential took the relaxation's first steps, and DFT finished it. No distortion of lower symmetry was looked for, except any that an order of spins or orbitals brings, so the crystal may be unstable against one.", "The hull is built from a list of measured and predicted phases of these elements, in the same method. Most of those were relaxed by a learned potential and then loosely by DFT, which in a few left the potential's cell as it was.", "In our tests the cohesive energies of 22 transition metals missed by 0.4 eV per atom on average, and a compound carries its elements' errors in proportion.", "The states at the Fermi level are averaged over about 0.1 eV.", "A label such as Mg1 counts that element's sites, in the structure's order.", "The formation energy is relative to hcp Mg, fcc Cu and fcc Al.", "Our list of phases has no other structure of this formula, so none was compared."], "structure": {"cell": {"a": 4.35, "b": 6.213, "c": 13.098}, "sites": [["Mg", "2a", 0, 0, 0], ["Mg", "4i", 0, 0, 0.3248], ["Mg", "4j", 0.5, 0, 0.1639], ["Cu", "4h", 0, 0.2229, 0.5], ["Cu", "8l", 0, 0.2653, 0.158], ["Al", "2d", 0.5, 0, 0.5]], "relaxed_in": "r²SCAN", "before_relaxation": {"source": "a calculated one from the Alexandria database", "space_group": "Immm", "cell": {"a": 4.414, "b": 6.299, "c": 13.111}, "sites": [["Mg", "2a", 0, 0, 0], ["Mg", "4i", 0, 0, 0.3237], ["Mg", "4j", 0.5, 0, 0.1627], ["Cu", "4h", 0, 0.2208, 0.5], ["Cu", "8l", 0, 0.266, 0.1588], ["Al", "2d", 0.5, 0, 0.5]]}}, "values": {"formation_energy_eV_per_atom": -0.109, "energy_above_hull_meV_per_atom": 62, "cohesive_energy_eV_per_atom": 3.07, "band_gap_eV": 0.0, "states_at_fermi_level_per_eV_per_atom": 0.25, "unenhanced_sommerfeld_coefficient_mJ_per_K2_per_mol_of_atoms": 0.6, "density_g_per_cm3": 4.97, "volume_Å3_per_atom": 14.75, "magnetic_order": "none", "dimensions_of_bonding": 3, "is_polar": false, "nearest_neighbours_Å": {"Cu–Al": 2.53, "Mg–Cu": 2.63}, "neighbours": {"Mg1": "8 Cu (4 at 2.65 and 4 at 2.77 Å) and 4 Mg at 3.06 Å", "Mg2": "8 Cu (4 at 2.63, 2 at 2.68 and 2 at 2.74 Å) and 4 Mg (2 at 3.03 and 2 at 3.11 Å)", "Mg3": "8 Cu (4 at 2.73 and 4 at 2.75 Å) and 6 Mg (2 at 3.03, 2 at 3.06 and 2 at 3.11 Å)", "Cu1": "2 Al at 2.58 Å, 6 Mg (2 at 2.68, 2 at 2.75 and 2 at 2.77 Å) and 5 Cu (1 at 2.77 and 4 at 3.00 Å)", "Cu2": "1 Al at 2.53 Å, 7 Mg at 2.63 to 2.75 Å and 3 Cu (1 at 2.92 and 2 at 3.00 Å)", "Al": "8 Cu (4 at 2.53 and 4 at 2.58 Å) [cube]"}, "shortest_distances_of_other_pairs_Å": {"Mg–Al": 3.11}, "lowest_mixture_of_other_formulas": [{"formula": "Mg2Cu3Al", "space_group": "P6_3/mmc", "share_of_atoms": 0.5, "formation_energy_eV_per_atom": -0.232, "structure_is_from": "Alexandria"}, {"formula": "MgCu2", "space_group": "Fd-3m", "share_of_atoms": 0.25, "formation_energy_eV_per_atom": -0.126, "structure_is_from": "the Materials Project"}, {"formula": "Mg2Cu", "space_group": "Fddd", "share_of_atoms": 0.25, "formation_energy_eV_per_atom": -0.095, "structure_is_from": "the Materials Project"}], "energy_above_that_mixture_meV_per_atom": 62}, "notes_on_the_results": {"notes": ["No lower state came from starting with parallel spins."]}, "run_times": {"relaxation_and_ground_state": ["The learned potential PET-MAD, first guess at the structure, which DFT may not use (12 atoms): 25 s on 4 vCPUs (AMD EPYC).", "r²SCAN single point, 5 runs (12 atoms): from 10 s (200 k-points, light settings) to 25 s (480 k-points) on 4 vCPUs (Intel Xeon), summing to 80 s.", "r²SCAN relaxation, 2 runs (12 atoms): 15 s (192 k-points, 9 steps) and 20 s (480 k-points, 5 steps) on 16 vCPUs.", "r²SCAN single point with band energies (12 atoms, 243 k-points, bands at 220 k-points): 13 s on 16 vCPUs (Intel Xeon).", "Together these used 20 vCPU-minutes."]}}